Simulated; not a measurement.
{"material": "amorphous SiO₂/largely crystalline HfO₂ with an oxide layer of 75% Ba and 25% Ta", "family": "dipole layers between amorphous silica and largely crystalline hafnia", "design": {"dopant": "Ta", "codopant": "Ba", "share": 75}, "added_cations_1e14_per_cm2": {"Ba": 5.44, "Ta": 1.81}, "method": "Learned potentials made this structure. NEP89 quenched the two films, and PET-MAD relaxed them, and then, with every mass set to 25 u, melted the middle of the stack at 5000 K, held it at 3200 K for 4.5 ps, cooled it to 1400 K in 9 ps and then to 100 K, and relaxed it. r²SCAN at 500 eV (PAW, Γ point, dipole correction) then relaxed it for up to 12 steps, towards 0.12 eV/Å. Atoms tagged 0 stayed where the potentials put them, and those tagged 2 moved as one body. The undoped stacks' and crystalline oxides' values were calculated beforehand in the DFT code, with the same PAW files. A threshold shift is the vacuum step of a blank, which is the same stack with a layer of HfO₂, less this stack's.", "check_against_measurements": "This method missed its check: for six elements, differences between mean shifts were 0.32 V off, where 0.25 was allowed and predicting no change gives 0.44. That supports a large change's direction, and not its size. The other quantities are unchecked. No measured shift was compared for Ba.", "limits": "There is no silicon channel, gate metal or fixed charge, and the layer was put at the interface by hand. The potentials have no explicit long-range electrostatics. PET-MAD's energies favour large dipoles more than r²SCAN's do, so it probably exaggerates differences between layers. The slab's free faces can set its gap. The melt's height is fixed by an assumed volume for each oxide, which the added thickness mostly repeats.", "note": "This is one small glass. Its step scatters from glass to glass by 0.6 to 1.2 V, depending on the layer, so only the mean of many is a prediction. A state's shares are as the DFT code divides it among the atoms, and another division would give other shares.", "zero_of_the_shifts": "The blank only adds HfO₂ to HfO₂, which should shift nothing, yet its vacuum step lies 0.26 ± 0.05 V from that of the stack with no layer, for an unknown cause. So the zero of these shifts is unsure by about that much, and those from the blank were mostly more negative than the measured ones.", "threshold_shift_of_all_cells_V": {"mean": -1.09, "standard_error": 0.079, "cells": 127, "mean_from_the_stack_with_no_layer": -0.825}, "r2SCAN": {"vacuum_step_hafnia_less_silica_eV": 0.171, "slab_gap_eV": 3.767, "highest_filled_state_shares": {"O": 0.92, "Si": 0.0, "Hf": 0.03, "Ba": 0.04, "Ta": 0.0}, "lowest_empty_state_shares": {"O": 0.62, "Si": 0.36, "Hf": 0.0, "Ba": 0.01, "Ta": 0.0}, "threshold_shift_V": -1.437, "largest_force_left_eV_per_angstrom": 0.069, "dopants": {"Ba": {"effective_coordination_number": 5.01, "oxygen_bond_angstrom": 2.632, "share_of_its_oxygens_on_Si": 0.21, "share_of_its_oxygens_on_Hf": 0.63}, "Ta": {"effective_coordination_number": 5.1, "oxygen_bond_angstrom": 1.943, "share_of_its_oxygens_on_Si": 0.1, "share_of_its_oxygens_on_Hf": 0.6}}, "Si_O_Si_bridges": 46, "oxygens_on_one_Si": 4, "O_O_bonds": 0}, "structure_from_the_learned_potentials": {"cell_angstrom": [10.5, 10.5, 30.0], "elements": "O O Si O O O O O O Si Si O Si Si Si O O O Si O O O Si O O O Si Si O O Si O O O Si O Si O O Si O O O O O Si O Si O Si Si O O Si Si Si O O O O O Si O O O O Si Si O O O O Hf O O Hf Hf O O Hf O O O Hf O O O O O O O O O Hf O O O Hf Hf O O Hf O Hf O O Hf O Hf O Hf O O O Hf O Hf Hf O O O O O Hf Hf O Hf Hf Hf Hf O O O O O O Hf O O O O Hf O O O O Ba O Ta O O O Ta Ba O O O O Ba Ba O Ba Ba", "tags": "0111101110000010111110111110000101101110001000100110001101101110110101012112212111112221121122221122211112222121211112222211211211111122112222221111111111111111111", "positions_angstrom": [[4.499, 5.243, 8.222], [1.829, 2.619, 10.052], [6.107, 4.047, 12.018], [8.549, 5.871, 14.197], [2.489, 8.41, 11.887], [5.368, 9.921, 8.052], [5.424, 5.101, 13.049], [9.093, 0.231, 9.968], [7.63, 4.067, 12.547], [0.792, 3.009, 8.873], [7.914, 2.068, 6.598], [8.447, 5.785, 8.732], [2.76, 0.124, 5.858], [0.438, 2.083, 6.088], [7.938, 6.744, 9.918], [2.792, 8.955, 5.445], [1.904, 5.772, 11.9], [8.693, 8.171, 9.753], [1.176, 4.686, 12.876], [6.384, 7.795, 12.947], [0.524, 9.272, 10.632], [0.823, 3.657, 5.703], [5.416, 6.651, 13.625], [5.871, 0.982, 10.064], [8.682, 9.164, 12.163], [7.894, 1.928, 11.34], [1.525, 2.017, 11.55], [3.788, 9.513, 8.246], [1.086, 4.467, 8.154], [6.609, 2.054, 5.593], [2.963, 7.455, 6.276], [6.322, 6.842, 9.654], [4.731, 3.863, 5.968], [5.604, 2.501, 12.266], [5.09, 5.767, 9.682], [4.02, 1.155, 5.44], [3.041, 6.9, 11.847], [1.393, 5.073, 14.389], [5.384, 6.572, 15.207], [8.201, 5.135, 7.275], [9.337, 1.757, 5.845], [6.716, 5.608, 6.706], [10.455, 1.65, 11.746], [8.079, 3.522, 7.302], [2.84, 0.066, 7.477], [6.01, 0.874, 8.468], [5.699, 4.475, 10.509], [5.057, 2.26, 6.126], [9.622, 5.495, 6.504], [9.301, 1.707, 10.605], [6.435, 1.274, 11.541], [3.342, 8.028, 7.753], [1.396, 0.926, 5.398], [5.08, 5.308, 6.693], [2.09, 9.634, 10.93], [8.695, 5.315, 12.716], [7.493, 1.018, 7.789], [2.271, 0.577, 11.701], [3.869, 7.009, 13.247], [1.676, 6.366, 6.292], [3.948, 6.507, 10.564], [7.302, 9.174, 13.063], [9.793, 2.862, 9.578], [4.261, 6.503, 5.895], [3.212, 9.628, 9.767], [8.31, 6.237, 11.408], [0.707, 5.04, 6.642], [9.393, 9.304, 10.667], [0.707, 1.94, 7.67], [1.894, 3.183, 12.622], [5.08, 1.998, 7.739], [6.416, 10.441, 12.462], [9.103, 4.719, 23.063], [5.638, 10.256, 20.848], [8.949, 8.811, 17.097], [3.851, 2.132, 24.169], [7.351, 2.133, 24.171], [3.863, 2.58, 18.862], [5.6, 6.081, 24.544], [1.971, 8.976, 19.039], [4.451, 0.221, 18.585], [5.592, 7.544, 20.681], [9.031, 10.254, 20.915], [9.149, 8.981, 19.265], [0.347, 8.855, 22.787], [9.104, 3.276, 24.593], [3.851, 8.854, 22.784], [5.596, 2.325, 20.703], [3.431, 1.538, 15.978], [3.855, 6.133, 22.585], [5.438, 3.45, 17.057], [2.027, 3.997, 17.152], [7.346, 8.853, 22.786], [9.096, 9.967, 23.07], [7.349, 6.134, 22.585], [9.097, 0.833, 24.543], [2.101, 5.03, 20.934], [0.368, 6.422, 20.515], [5.599, 9.971, 23.073], [7.356, 3.604, 22.777], [2.1, 3.274, 24.586], [0.335, 1.246, 20.468], [9.085, 2.285, 20.665], [5.618, 3.873, 19.296], [9.152, 7.553, 20.767], [0.352, 6.135, 22.584], [5.604, 4.721, 23.062], [5.6, 0.836, 24.55], [0.348, 7.378, 24.173], [0.283, 10.368, 18.989], [3.85, 7.379, 24.173], [3.868, 8.059, 18.89], [9.095, 8.522, 24.598], [7.219, 5.178, 18.944], [9.064, 3.811, 19.097], [2.081, 7.54, 20.637], [7.364, 6.435, 20.534], [0.35, 2.131, 24.167], [2.099, 6.079, 24.54], [3.854, 3.603, 22.775], [2.1, 0.832, 24.54], [0.347, 0.884, 22.584], [8.837, 0.982, 16.144], [7.373, 1.198, 20.41], [7.346, 7.378, 24.174], [0.314, 2.588, 18.875], [2.079, 3.86, 19.135], [2.099, 9.966, 23.068], [5.681, 8.991, 19.153], [3.832, 6.507, 20.473], [3.901, 5.14, 19.008], [9.043, 5.003, 20.876], [2.289, 10.246, 20.72], [0.355, 5.113, 19.017], [3.857, 0.884, 22.586], [2.099, 8.522, 24.596], [3.879, 1.173, 20.468], [2.126, 2.286, 20.621], [7.347, 0.884, 22.587], [0.352, 3.604, 22.773], [5.596, 8.525, 24.602], [2.103, 4.718, 23.062], [9.1, 6.081, 24.542], [5.602, 3.278, 24.588], [6.08, 8.907, 17.062], [7.532, 9.415, 14.639], [0.406, 5.941, 16.568], [7.508, 10.41, 18.725], [7.675, 10.063, 16.512], [6.15, 0.926, 16.269], [7.305, 2.63, 18.896], [9.043, 4.272, 17.123], [4.718, 1.671, 17.235], [3.979, 8.988, 15.676], [5.627, 5.03, 20.974], [7.412, 7.84, 19.033], [2.082, 9.392, 17.109], [10.135, 4.608, 12.404], [7.67, 3.085, 15.472], [0.819, 1.232, 16.727], [0.321, 7.771, 18.846], [7.425, 6.567, 16.672], [3.613, 4.288, 15.279]]}, "structure_after_r2SCAN": {"cell_angstrom": [10.5, 10.5, 30.0], "elements": "O O Si O O O O O O Si Si O Si Si Si O O O Si O O O Si O O O Si Si O O Si O O O Si O Si O O Si O O O O O Si O Si O Si Si O O Si Si Si O O O O O Si O O O O Si Si O O O O Hf O O Hf Hf O O Hf O O O Hf O O O O O O O O O Hf O O O Hf Hf O O Hf O Hf O O Hf O Hf O Hf O O O Hf O Hf Hf O O O O O Hf Hf O Hf Hf Hf Hf O O O O O O Hf O O O O Hf O O O O Ba O Ta O O O Ta Ba O O O O Ba Ba O Ba Ba", "tags": "0111101110000010111110111110000101101110001000100110001101101110110101012112212111112221121122221122211112222121211112222211211211111122112222221111111111111111111", "positions_angstrom": [[4.499, 5.243, 8.222], [1.861, 2.555, 9.997], [6.294, 4.141, 11.877], [8.693, 5.857, 13.986], [2.433, 8.337, 11.852], [5.368, 9.921, 8.052], [5.735, 5.24, 12.924], [9.265, 0.339, 9.759], [7.876, 4.152, 12.143], [0.792, 3.009, 8.873], [7.914, 2.068, 6.598], [8.447, 5.785, 8.732], [2.76, 0.124, 5.858], [0.438, 2.083, 6.088], [8.01, 6.867, 9.824], [2.792, 8.955, 5.445], [2.248, 5.654, 11.886], [8.728, 8.293, 9.524], [1.377, 4.643, 12.816], [6.63, 7.919, 12.828], [0.599, 9.277, 10.446], [0.823, 3.657, 5.703], [5.686, 6.779, 13.516], [5.909, 1.007, 10.066], [8.783, 9.33, 11.929], [7.991, 1.835, 11.338], [1.594, 1.966, 11.505], [3.788, 9.513, 8.246], [1.086, 4.467, 8.154], [6.609, 2.054, 5.593], [2.963, 7.455, 6.276], [6.389, 6.929, 9.592], [4.731, 3.863, 5.968], [5.75, 2.624, 12.209], [5.158, 5.846, 9.623], [4.02, 1.155, 5.44], [3.209, 6.927, 11.807], [1.584, 4.977, 14.333], [5.675, 6.723, 15.092], [8.201, 5.135, 7.275], [9.337, 1.757, 5.845], [6.716, 5.608, 6.706], [10.519, 1.642, 11.714], [8.079, 3.522, 7.302], [2.84, 0.066, 7.477], [6.01, 0.874, 8.468], [5.759, 4.539, 10.403], [5.057, 2.26, 6.126], [9.622, 5.495, 6.504], [9.376, 1.733, 10.57], [6.494, 1.316, 11.539], [3.342, 8.028, 7.753], [1.396, 0.926, 5.398], [5.08, 5.308, 6.693], [2.128, 9.588, 10.898], [8.906, 5.39, 12.492], [7.493, 1.018, 7.789], [2.308, 0.517, 11.689], [4.138, 7.139, 13.12], [1.676, 6.366, 6.292], [4.043, 6.656, 10.452], [7.516, 9.299, 12.967], [9.816, 2.951, 9.594], [4.261, 6.503, 5.895], [3.286, 9.614, 9.777], [8.542, 6.445, 11.286], [0.707, 5.04, 6.642], [9.478, 9.392, 10.447], [0.707, 1.94, 7.67], [2.008, 3.107, 12.568], [5.08, 1.998, 7.739], [6.474, 10.516, 12.5], [9.775, 4.946, 22.846], [6.325, 10.474, 20.625], [9.563, 8.921, 16.854], [4.524, 2.359, 23.952], [8.024, 2.36, 23.954], [4.511, 2.788, 18.653], [6.273, 6.308, 24.327], [2.62, 9.179, 18.842], [5.091, 0.424, 18.374], [6.237, 7.751, 20.485], [9.68, 10.468, 20.678], [9.802, 9.162, 19.046], [1.02, 9.083, 22.57], [9.776, 3.504, 24.376], [4.523, 9.082, 22.567], [6.253, 2.538, 20.487], [4.039, 1.717, 15.783], [4.527, 6.36, 22.368], [6.049, 3.661, 16.798], [2.635, 4.23, 16.98], [8.018, 9.081, 22.569], [9.768, 10.195, 22.853], [8.021, 6.362, 22.368], [9.769, 1.06, 24.326], [2.768, 5.251, 20.711], [1.019, 6.634, 20.312], [6.271, 10.198, 22.856], [8.028, 3.832, 22.56], [2.772, 3.502, 24.37], [0.988, 1.447, 20.25], [9.736, 2.499, 20.444], [6.27, 4.081, 19.092], [9.813, 7.77, 20.557], [1.024, 6.363, 22.367], [6.276, 4.948, 22.845], [6.272, 1.063, 24.333], [1.02, 7.605, 23.956], [0.94, 10.561, 18.777], [4.522, 7.606, 23.956], [4.509, 8.252, 18.693], [9.768, 8.75, 24.381], [7.866, 5.379, 18.734], [9.718, 4.016, 18.894], [2.726, 7.758, 20.432], [8.015, 6.642, 20.326], [1.022, 2.359, 23.95], [2.771, 6.306, 24.323], [4.526, 3.83, 22.558], [2.772, 1.06, 24.323], [1.02, 1.111, 22.367], [9.449, 1.085, 15.849], [8.031, 1.404, 20.19], [8.018, 7.606, 23.957], [0.964, 2.776, 18.658], [2.725, 4.064, 18.943], [2.771, 10.194, 22.851], [6.308, 9.18, 18.966], [4.479, 6.714, 20.262], [4.567, 5.342, 18.799], [9.696, 5.22, 20.661], [2.952, 10.462, 20.505], [0.991, 5.307, 18.825], [4.529, 1.111, 22.369], [2.771, 8.749, 24.379], [4.537, 1.389, 20.26], [2.781, 2.496, 20.409], [8.019, 1.112, 22.37], [1.024, 3.832, 22.556], [6.269, 8.753, 24.385], [2.775, 4.946, 22.845], [9.772, 6.308, 24.325], [6.274, 3.506, 24.371], [6.679, 9.06, 16.893], [7.945, 9.505, 14.489], [0.963, 6.23, 16.45], [8.193, 10.612, 18.451], [8.288, 10.217, 16.369], [6.756, 1.084, 16.076], [7.95, 2.816, 18.661], [9.667, 4.48, 16.922], [5.351, 1.886, 17.026], [4.624, 9.305, 15.5], [6.294, 5.24, 20.757], [8.054, 8.053, 18.846], [2.694, 9.557, 16.897], [10.368, 4.708, 12.226], [8.302, 3.252, 15.298], [1.415, 1.384, 16.509], [0.974, 7.968, 18.634], [7.841, 6.714, 16.459], [4.021, 4.361, 15.061]]}, "run_times": ["melt and quench of 2 cells with the learned potential PET-MAD, 64 runs (163 atoms): 2,052 to 5,131 s each on 4 vCPUs (AMD EPYC, Intel Xeon).", "r²SCAN relaxation, 128 runs (163 atoms): 124 to 1,197 s each on 16 vCPUs (AMD EPYC, Intel Xeon).", "HSE06 single point, 4 runs (163 atoms): 412 to 1,347 s each on 16 vCPUs (AMD EPYC, Intel Xeon)."]}